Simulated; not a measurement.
{"formula": "SrAgF6", "space_group": "P-1", "property": "electric field gradients and quadrupole couplings", "method": {"name": "r²SCAN", "program": "dft", "known_error": "In our tests on 74 crystals, none a known magnet or with a U, 83 quadrupole couplings lay typically 10% from the measured ones, but small ones can be far off, and in four salts with nearly degenerate d orbitals Fe's Mössbauer splittings were mostly 1.6 to 3 times too large."}, "notes": ["The gradients are for atoms at rest. Vzz is the tensor's principal value of largest size. A coupling is the size of eQVzz/h, for the isotope's tabulated quadrupole moment Q (Stone, IAEA, INDC(NDS)-0833, 2021). A site's number counts its element's sites in the structure's order.", "The gradients are those of the magnetic state, whose order, uneven filling of the orbitals or slight distortion can give a site a gradient or an asymmetry that the structure's symmetry forbids. Where it makes a site's atoms differ, the largest is given. An NQR line leaves out the hyperfine field of that order, which would split it.", "The remaining notes are on the crystal's structure and ground state.", "r²SCAN can choose the wrong magnetic order, or give one to a crystal that really has none."], "caution": "The crystal's structure or ground state is in some doubt; see the notes after the results.", "values": {"sites": {"Ag": {"Vzz_1e21_V_per_m2": -17.1, "asymmetry": 0.12}, "Sr": {"Vzz_1e21_V_per_m2": -4.74, "asymmetry": 0.44, "Vzz_axis": "along a", "isotope": "87Sr", "quadrupole_coupling_size_MHz": 35.0, "highest_NQR_line_MHz": 5.74}, "F1": {"Vzz_1e21_V_per_m2": 23.7, "asymmetry": 0.17}, "F2": {"Vzz_1e21_V_per_m2": 24.0, "asymmetry": 0.18}, "F3": {"Vzz_1e21_V_per_m2": 15.9, "asymmetry": 0.26}}}, "structure": {"cell": {"a": 4.518, "b": 6.111, "c": 4.838, "alpha": 101.15, "beta": 82.37, "gamma": 127.31}, "sites": [["Ag", "1a", 0, 0, 0], ["Sr", "1g", 0, 0.5, 0.5], ["F", "2i", 0.1124, 0.7556, 0.0603], ["F", "2i", 0.2889, 1.0472, 0.6554], ["F", "2i", 0.4157, 0.3576, 0.2543]], "relaxed_in": "r²SCAN", "starting_structure": "a calculated one from the Alexandria database"}, "ground_state": {"method": "r²SCAN", "program": "dft", "energy_above_hull_meV_per_atom": 0, "magnetic_order": "antiferromagnetic"}, "notes_on_the_results": {"notes": ["The remaining notes are on the crystal's structure and ground state.", "The crystal's relaxation moved far from the starting structure.", "Without a U, the gap in r²SCAN of a compound with moments on an open d shell can be several times too narrow."]}, "run_times": {"this_property": ["r²SCAN single point with electric field gradients (16 atoms, 192 k-points, spin-polarised): 77 s on 16 vCPUs (Intel Xeon)."]}}